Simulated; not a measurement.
{"formula": "Ge2Sb2Te5", "space_group": "P-3m1", "property": "point defect", "of": {"defect": "Sb vacancy"}, "method": {"name": "r²SCAN+rVV10 supercell at one k-point, searched from several starting structures in PBEsol, corrected for its size, and set against HSE06's band edges", "program": "VASP 6.6.1, with our DFT code for the band edges and the permittivity, and pydefect 0.10.1 for the correction", "known_error": "This sort of defect wasn't checked systematically, but donors' levels deeper than 0.1 eV were 0.4 eV from measured ones on average, and anion vacancies' 0.6 eV; formation energies were 0.5 eV off for Schottky and Frenkel pairs, nearly all in halides, and a like calculation of neutral oxygen vacancies was 0.8 eV off."}, "notes": ["At a charge of −1 or above, the vacancy's holes can bond the anions around it in many ways. So further starting structures brought those anions together, or moved one towards the empty site. The most promising new structures, if any, were also relaxed in r²SCAN+rVV10, and count where it finds them clearly lower. A still lower one isn't ruled out.", "The remaining notes are on the crystal's structure and ground state.", "A crystal with this formula and space group has been made, but this one began from another, predicted structure, and needn't have the same arrangement of atoms.", "Without spin–orbit coupling, a narrow gap in r²SCAN+rVV10 of a compound of Sb, Te, Hg or Tl can be too wide as well as too narrow.", "With spin–orbit coupling a gap in r²SCAN+rVV10 is usually too narrow, so it needn't be nearer the real one than the gap without."], "caution": "Some of these results are doubtful; see the notes after them.", "values": {"host_band_gap_eV": 0.53, "stable_charges": [0, -1, -2, -3], "transition_levels": [{"charges": "0/-1", "above_valence_band_eV": 0.0, "below_conduction_band_eV": 0.53, "kind": "shallow acceptor"}, {"charges": "-1/-2", "above_valence_band_eV": 0.0, "below_conduction_band_eV": 0.53, "kind": "shallow acceptor"}, {"charges": "-2/-3", "above_valence_band_eV": 0.01, "below_conduction_band_eV": 0.52, "kind": "shallow acceptor"}], "formation_energy_with_fermi_level_at_valence_band_top_eV": {"0": -0.01, "-1": -0.01, "-2": 0.0, "-3": 0.01}, "formation_energy_with_fermi_level_in_mid_gap_eV": -0.79, "growth_for_these_energies": {"favours_the_defect": "most", "chemical_potentials_from_elements_at_0_K_eV": {"Sb": -0.11}, "in_equilibrium_with": ["the phases into which the crystal would decompose, in its place", "elemental Ge", "solid GeSbTe₃ (structure by analogy)", "solid GeSb₆Te₁₀ (structure by analogy)"]}}, "structure": {"cell": {"a": 4.246, "c": 17.214}, "sites": [["Ge", "2d", "1/3", "2/3", 0.0993], ["Sb", "2c", 0, 0, 0.3134], ["Te", "1a", 0, 0, 0], ["Te", "2d", "1/3", "2/3", 0.4126], ["Te", "2d", "1/3", "2/3", 0.8038]], "relaxed_in": "r²SCAN+rVV10", "starting_structure": "a calculated one from the Materials Project"}, "ground_state": {"method": "r²SCAN+rVV10", "program": "our DFT code", "energy_above_hull_meV_per_atom": 17, "magnetic_order": "none"}, "notes_on_the_results": {"notes": ["Charges from +3 to −3 were calculated, in a supercell of 63 atoms whose images lie 11.2 Å apart. There, at one mean-value k-point, away from Γ, VASP relaxed 26 defect structures with PBEsol, and then, with r²SCAN+rVV10, the best at each charge that the defect held. A relaxation stops, often at its first step in the second functional, once it is predicted to gain under 4 meV more in the first or 8 meV in the second, and that gain is counted. One that runs out of steps may have up to 50 meV left. The size correction (after Kumagai and Oba) uses a static permittivity taken as 56 to over 200 by axis. In our DFT code's perturbation theory with r²SCAN a polar vibration is imaginary, at 57i cm⁻¹, perhaps only for want of k-points, and that vibration is taken as real and very soft. That functional gives this crystal a direct gap of only 0.31 eV, so the permittivity is a rough one, from a coarse k-mesh that avoids the points of high symmetry.", "Aligned by the mean electrostatic potential, HSE06's valence-band top lies 0.12 eV below r²SCAN+rVV10's, and its conduction-band bottom 0.12 eV above r²SCAN+rVV10's, whose gap is 0.30 eV with the supercell's settings. Spin–orbit coupling is left out, and may narrow that gap by up to a few tenths of an eV. Unless it is said below, a deep level stays put while those edges move, so its depth changes by that edge's shift.", "The level (0/−1) is shallow: no deeper state of its hole was found by a search that began in PBEsol, and a hydrogen-like model with a calculated band mass of 0.11 free-electron masses binds it by under 0.01 eV. The level (−1/−2) is shallow: no deeper state of its hole was found by a search that began in PBEsol, and a hydrogen-like model with a calculated band mass of 0.11 free-electron masses binds it by under 0.01 eV. The level (−2/−3) is shallow: no deeper state of its hole was found by a search that began in PBEsol, and a hydrogen-like model with a calculated band mass of 0.11 free-electron masses binds it by under 0.01 eV.", "At a charge of −3, its 6 nearest Te (at first 2.99 to 3.17 Å away) move about 0.05 Å inwards.", "These energies put the crystal 17 meV per atom above its competing phases of other formulas, which is within the functional's error, so it is taken as level with them, which narrows the chemical potentials' range or fixes them.", "With the Fermi level at the valence-band top, the formation energy is 1.24 eV at a charge of +2 and 0.98 eV at +1. By these runs those charges are never stable, and in a larger cell the defect may not keep them.", "When neutral it costs about nothing, so it mixes freely with the host."]}, "run_times": {"this_property": ["Our DFT code, r²SCAN single point, 2 runs (9 atoms): 8 s (36 k-points) and 10 s (225 k-points) on 4 vCPUs (AMD EPYC).", "Our DFT code, r²SCAN single point with band energies (9 atoms, 144 k-points, bands at 95 k-points): 9 s on 16 vCPUs (AMD EPYC).", "Our DFT code, r²SCAN single point with band energies, 5 runs (9 atoms): from 9 s (144 k-points, bands at 15 k-points) to 13 s (144 k-points, bands at 60 k-points) on 4 vCPUs (AMD EPYC), summing to 49 s.", "Our DFT code, HSE06 single point with band energies (9 atoms, 98 k-points, bands at 6 k-points): 2.6 min on 16 vCPUs (AMD EPYC).", "Our DFT code, r²SCAN DFPT permittivity and Born charges with their ground state (9 atoms, 36 k-points): 7.2 min on 4 vCPUs (AMD EPYC).", "Our DFT code, r²SCAN DFPT Γ-point phonons with their ground state (9 atoms, 36 k-points): 3.6 min on 16 vCPUs (AMD EPYC).", "pydefect, finite-size charge corrections, 29 runs: 2 to 4 s each on 4 vCPUs, summing to 68 s.", "Its runs, timed or not, include those on the perfect crystal, and any on an element, but not those behind its hull of competing phases."]}}